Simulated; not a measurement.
{"material": "monolayer α-In₂Se₃ (tetrahedral In down) on V(110)", "family": "contacts to monolayer semiconductors", "design": {"channel": "tetra-down-In2Se3", "contact": "V", "face": null}, "system": "monolayer α-In₂Se₃ (tetrahedral In down) on V(110)", "channel": "α-In₂Se₃ (tetrahedral In down)", "contact": "V", "contact_structure": "bcc", "contact_face": "(110)", "method": "One unstrained sheet on a slab of the contact, relaxed in r²SCAN+rVV10 by our DFT code, with 0.1 eV of Gaussian smearing, from a structure that the learned potential PET-MAD had chosen and relaxed. The free sheet's HSE06 band edges, with spin–orbit shifts from r²SCAN in VASP, are placed by the electrostatic potential at the sheet's innermost atoms. The values are the cells' weighted mean.", "check_against_measurements": {"summary": "Against published spectra of 18 monolayers on clean conductors (such as those of Bruix et al.), hole barriers were 0.20 eV off (root mean square, and 0.64 at worst), and the change from one channel to another 0.13 eV off, while three monolayer transistors' electron barriers (Xing et al. and Liu et al.) were 0.16 to 0.63 eV under the calculated ones. The change from one contact to another is much less sure: in those spectra it was 0.23 eV off, no better than predicting no change (0.20), and in devices, mostly of thicker flakes that were calculated as one sheet, it was 0.34 eV off against 0.42, a gain that rests on one laboratory's series, with only 5 of 14 large calculated changes measured at half their size or more. One more measured contact gave no result, as its relaxation didn't settle. A later comparison, with one spectrum each of MoSSe, WSSe, PtTe₂, phosphorene, arsenene and PbI₂ (such as that of Sakano et al.), was worse: their hole barriers were 0.38 eV off (0.73 for phosphorene), and a change of channel 0.41 eV, against 0.73 for predicting none. Beyond those, only the dichalcogenides of Mo and W, PtSe₂, InSe and GaSe were compared. The other properties, the metallic compounds and most of the other contacts weren't.", "properties": {"electron barrier": {"bar": "missed, with an error of 0.23 eV in a change of contact in spectra, against 0.20 for predicting no change, though it met the bar in devices and, over all the spectra, for a change of channel", "least_change_taken_as_resolved": "0.45 eV"}, "hole barrier": {"bar": "missed, with an error of 0.23 eV in a change of contact in spectra, against 0.20 for predicting no change, though it met the bar in devices and, over all the spectra, for a change of channel", "least_change_taken_as_resolved": "0.45 eV"}}, "failed": {"a barrier's change between two contacts, against spectra": "an error in a change of 0.23 eV, against a bar of 0.40 and 0.20 for predicting no change, though it beat that against devices"}}, "limits": "This is an ideal, clean and static contact to an undoped sheet, unlike a metal that is evaporated straight onto one. The free sheet's edges are moved rigidly, which leaves out the contact's screening of the gap and the mixing of their states. Barriers read from transistors can be far lower. Only pure Fe, Co and Ni have spin, and no charge density wave is looked for, though a contact's free top layer can relax into one. The sheet can shift one thin slab's work function by up to about 0.3 eV.", "notes": ["its edges are moved with the potential at its middle, so once carriers enter a band that lies on one side, the barriers can be off by about 0.3 eV"], "caution": "Some of these results are doubtful; see the notes after them.", "definitions": "The electron barrier is the sheet's conduction edge less the Fermi level, and the hole barrier the Fermi level less its valence edge. The spacing is between the two facing planes of atoms. The work of separation parts the two without letting either relax.", "free_sheet": {"structure": "α", "lattice_A": [4.028, 4.028], "ionisation_energy_eV": 5.498, "electron_affinity_eV": 3.96}, "values": {"electron_barrier_eV": 0.604, "hole_barrier_eV": 0.933, "work_function_of_slab_underside_eV": 4.948, "vacuum_level_change_on_adding_sheet_eV": 0.532, "rigid_work_of_separation_J_per_m2": 5.595, "spacing_between_outer_planes_A": 1.874}, "cells": [{"contact_thickness": "5 planes", "contact_strains": [0.0423, -0.0426], "area_A2": 56.2, "weight": 0.5, "values": {"electron_barrier_eV": 0.619, "hole_barrier_eV": 0.918, "work_function_of_slab_underside_eV": 4.949, "vacuum_level_change_on_adding_sheet_eV": 0.535, "rigid_work_of_separation_J_per_m2": 5.616, "spacing_between_outer_planes_A": 1.874}, "largest_force_eV_per_A": 0.018, "structure_from_learned_potential": {"cell_A": [[0.0, 6.976, 0.0], [-8.056, 0.0, 0.0], [0.0, 0.0, 31.914]], "symbols": ["Se", "In", "Se", "In", "Se", "Se", "In", "Se", "In", "Se", "Se", "In", "Se", "In", "Se", "Se", "In", "Se", "In", "Se", "V", "V", "V", "V", "V", "V", "V", "V", "V", "V", "V", "V", "V", "V", "V", "V", "V", "V", "V", "V", "V", "V", "V", "V", "V", "V", "V", "V", "V", "V", "V", "V", "V", "V", "V", "V", "V", "V", "V", "V", "V", "V", "V", "V", "V"], "positions_A": [[-4.172, 7.71, 17.199], [-6.516, 7.897, 19.682], [-4.396, 9.018, 20.963], [-2.411, 7.394, 23.181], [-4.39, 6.587, 24.795], [-7.518, 9.657, 17.344], [-5.956, 12.58, 17.907], [-6.308, 12.293, 21.846], [-4.716, 11.179, 23.746], [-6.617, 9.84, 24.914], [-0.907, 6.04, 17.257], [-2.09, 8.096, 19.417], [-0.166, 8.746, 21.634], [1.452, 7.516, 23.59], [-0.566, 6.273, 24.736], [-2.974, 10.648, 17.257], [-4.361, 11.506, 20.017], [-2.201, 12.609, 21.142], [-0.325, 11.041, 23.217], [-2.511, 9.86, 24.248], [-1.784, 4.687, 15.413], [-0.992, 2.38, 15.418], [0.094, 0.124, 15.399], [-4.489, 4.558, 15.398], [-3.597, 2.275, 15.417], [-2.567, 0.009, 15.385], [-7.171, 4.652, 15.558], [-6.163, 2.294, 15.386], [-5.374, -0.125, 15.297], [-0.895, 5.814, 13.299], [0.0, 3.488, 13.299], [-7.161, 1.163, 13.299], [-3.58, 5.814, 13.299], [-2.685, 3.488, 13.299], [-1.79, 1.163, 13.299], [-6.266, 5.814, 13.299], [-5.37, 3.488, 13.299], [-4.475, 1.163, 13.299], [0.0, 0.0, 11.161], [-7.161, 4.651, 11.161], [-6.266, 2.326, 11.161], [-2.685, 0.0, 11.161], [-1.79, 4.651, 11.161], [-0.895, 2.326, 11.161], [-5.37, 0.0, 11.161], [-4.475, 4.651, 11.161], [-3.58, 2.326, 11.161], [-7.161, 1.163, 8.991], [-6.266, 5.814, 8.991], [-5.37, 3.488, 8.991], [-1.79, 1.163, 8.991], [-0.895, 5.814, 8.991], [0.0, 3.488, 8.991], [-4.475, 1.163, 8.991], [-3.58, 5.814, 8.991], [-2.685, 3.488, 8.991], [-6.266, 2.326, 7.0], [-5.37, 0.0, 7.0], [-4.475, 4.651, 7.0], [-0.895, 2.326, 7.0], [0.0, 0.0, 7.0], [-7.161, 4.651, 7.0], [-3.58, 2.326, 7.0], [-2.685, 0.0, 7.0], [-1.79, 4.651, 7.0]]}, "structure_after_dft": {"cell_A": [[0.0, 6.976, 0.0], [-8.056, 0.0, 0.0], [0.0, 0.0, 31.914]], "symbols": ["Se", "In", "Se", "In", "Se", "Se", "In", "Se", "In", "Se", "Se", "In", "Se", "In", "Se", "Se", "In", "Se", "In", "Se", "V", "V", "V", "V", "V", "V", "V", "V", "V", "V", "V", "V", "V", "V", "V", "V", "V", "V", "V", "V", "V", "V", "V", "V", "V", "V", "V", "V", "V", "V", "V", "V", "V", "V", "V", "V", "V", "V", "V", "V", "V", "V", "V", "V", "V"], "positions_A": [[-4.672, 8.148, 17.034], [-7.34, 8.38, 19.755], [-4.968, 9.646, 20.818], [-3.518, 8.784, 22.988], [-5.536, 7.972, 24.68], [-7.876, 10.355, 17.052], [-5.843, 12.482, 17.537], [-7.168, 13.153, 21.707], [-5.85, 12.477, 23.906], [-7.872, 11.28, 25.043], [-1.23, 6.972, 16.995], [-2.592, 8.79, 19.336], [-1.057, 9.894, 21.666], [0.257, 8.952, 23.801], [-1.769, 7.533, 24.613], [-3.204, 11.066, 17.044], [-5.192, 12.192, 20.239], [-3.079, 13.496, 21.146], [-1.552, 12.254, 23.117], [-3.67, 11.143, 24.35], [-1.673, 4.674, 15.23], [-0.957, 2.218, 15.226], [0.106, -0.022, 15.042], [-4.541, 4.662, 15.05], [-3.581, 2.396, 15.203], [-2.851, 0.05, 15.19], [-7.127, 4.664, 15.128], [-6.276, 2.321, 15.243], [-5.419, -0.038, 15.103], [-0.895, 5.814, 13.06], [0.0, 3.488, 13.06], [-7.161, 1.163, 13.06], [-3.58, 5.814, 13.06], [-2.685, 3.488, 13.06], [-1.79, 1.163, 13.06], [-6.266, 5.814, 13.06], [-5.37, 3.488, 13.06], [-4.475, 1.163, 13.06], [0.0, 0.0, 10.968], [-7.161, 4.651, 10.968], [-6.266, 2.326, 10.968], [-2.685, 0.0, 10.968], [-1.79, 4.651, 10.968], [-0.895, 2.326, 10.968], [-5.37, 0.0, 10.968], [-4.475, 4.651, 10.968], [-3.58, 2.326, 10.968], [-7.161, 1.163, 8.843], [-6.266, 5.814, 8.843], [-5.37, 3.488, 8.843], [-1.79, 1.163, 8.843], [-0.895, 5.814, 8.843], [0.0, 3.488, 8.843], [-4.475, 1.163, 8.843], [-3.58, 5.814, 8.843], [-2.685, 3.488, 8.843], [-6.266, 2.326, 6.853], [-5.37, 0.0, 6.853], [-4.475, 4.651, 6.853], [-0.895, 2.326, 6.853], [0.0, 0.0, 6.853], [-7.161, 4.651, 6.853], [-3.58, 2.326, 6.853], [-2.685, 0.0, 6.853], [-1.79, 4.651, 6.853]]}}, {"contact_thickness": "6 planes", "contact_strains": [0.0423, -0.0426], "area_A2": 56.2, "weight": 0.5, "values": {"electron_barrier_eV": 0.589, "hole_barrier_eV": 0.948, "work_function_of_slab_underside_eV": 4.947, "vacuum_level_change_on_adding_sheet_eV": 0.528, "rigid_work_of_separation_J_per_m2": 5.573, "spacing_between_outer_planes_A": 1.873}, "largest_force_eV_per_A": 0.06, "structure_from_learned_potential": {"cell_A": [[0.0, 6.976, 0.0], [-8.056, 0.0, 0.0], [0.0, 0.0, 34.046]], "symbols": ["Se", "In", "Se", "In", "Se", "Se", "In", "Se", "In", "Se", "Se", "In", "Se", "In", "Se", "Se", "In", "Se", "In", "Se", "V", "V", "V", "V", "V", "V", "V", "V", "V", "V", "V", "V", "V", "V", "V", "V", "V", "V", "V", "V", "V", "V", "V", "V", "V", "V", "V", "V", "V", "V", "V", "V", "V", "V", "V", "V", "V", "V", "V", "V", "V", "V", "V", "V", "V", "V", "V", "V", "V", "V", "V", "V", "V", "V"], "positions_A": [[-4.203, 7.734, 19.346], [-6.549, 7.904, 21.839], [-4.442, 9.061, 23.108], [-2.54, 7.472, 25.353], [-4.519, 6.648, 26.958], [-7.533, 9.668, 19.463], [-5.981, 12.596, 20.037], [-6.404, 12.361, 23.984], [-4.827, 11.241, 25.892], [-6.75, 9.926, 27.046], [-0.896, 6.048, 19.402], [-2.126, 8.132, 21.559], [-0.241, 8.791, 23.773], [1.326, 7.584, 25.764], [-0.689, 6.32, 26.878], [-3.022, 10.702, 19.395], [-4.452, 11.543, 22.183], [-2.314, 12.66, 23.332], [-0.457, 11.105, 25.311], [-2.618, 9.931, 26.416], [-1.785, 4.698, 17.554], [-0.983, 2.38, 17.531], [0.092, 0.131, 17.536], [-4.504, 4.571, 17.52], [-3.581, 2.289, 17.559], [-2.578, 0.018, 17.544], [-7.182, 4.657, 17.687], [-6.153, 2.284, 17.529], [-5.373, -0.119, 17.437], [-0.895, 5.814, 15.433], [0.0, 3.488, 15.433], [-7.161, 1.163, 15.433], [-3.58, 5.814, 15.433], [-2.685, 3.488, 15.433], [-1.79, 1.163, 15.433], [-6.266, 5.814, 15.433], [-5.37, 3.488, 15.433], [-4.475, 1.163, 15.433], [0.0, 0.0, 13.296], [-7.161, 4.651, 13.296], [-6.266, 2.326, 13.296], [-2.685, 0.0, 13.296], [-1.79, 4.651, 13.296], [-0.895, 2.326, 13.296], [-5.37, 0.0, 13.296], [-4.475, 4.651, 13.296], [-3.58, 2.326, 13.296], [-7.161, 1.163, 11.156], [-6.266, 5.814, 11.156], [-5.37, 3.488, 11.156], [-1.79, 1.163, 11.156], [-0.895, 5.814, 11.156], [0.0, 3.488, 11.156], [-4.475, 1.163, 11.156], [-3.58, 5.814, 11.156], [-2.685, 3.488, 11.156], [-6.266, 2.326, 8.992], [-5.37, 0.0, 8.992], [-4.475, 4.651, 8.992], [-0.895, 2.326, 8.992], [0.0, 0.0, 8.992], [-7.161, 4.651, 8.992], [-3.58, 2.326, 8.992], [-2.685, 0.0, 8.992], [-1.79, 4.651, 8.992], [-5.37, 3.488, 7.0], [-4.475, 1.163, 7.0], [-3.58, 5.814, 7.0], [-8.056, 3.488, 7.0], [-7.161, 1.163, 7.0], [-6.266, 5.814, 7.0], [-2.685, 3.488, 7.0], [-1.79, 1.163, 7.0], [-0.895, 5.814, 7.0]]}, "structure_after_dft": {"cell_A": [[0.0, 6.976, 0.0], [-8.056, 0.0, 0.0], [0.0, 0.0, 34.046]], "symbols": ["Se", "In", "Se", "In", "Se", "Se", "In", "Se", "In", "Se", "Se", "In", "Se", "In", "Se", "Se", "In", "Se", "In", "Se", "V", "V", "V", "V", "V", "V", "V", "V", "V", "V", "V", "V", "V", "V", "V", "V", "V", "V", "V", "V", "V", "V", "V", "V", "V", "V", "V", "V", "V", "V", "V", "V", "V", "V", "V", "V", "V", "V", "V", "V", "V", "V", "V", "V", "V", "V", "V", "V", "V", "V", "V", "V", "V", "V"], "positions_A": [[-4.642, 8.126, 19.152], [-7.25, 8.239, 21.808], [-4.924, 9.543, 22.946], [-3.412, 8.622, 25.089], [-5.416, 7.813, 26.785], [-7.824, 10.316, 19.197], [-5.895, 12.515, 19.682], [-7.086, 13.058, 23.835], [-5.732, 12.319, 26.005], [-7.752, 11.098, 27.106], [-1.233, 6.918, 19.134], [-2.564, 8.71, 21.449], [-0.953, 9.746, 23.726], [0.385, 8.773, 25.842], [-1.644, 7.38, 26.694], [-3.194, 11.02, 19.164], [-5.121, 12.083, 22.337], [-2.994, 13.372, 23.229], [-1.425, 12.108, 25.19], [-3.542, 10.991, 26.427], [-1.687, 4.694, 17.355], [-0.958, 2.227, 17.364], [0.099, -0.017, 17.183], [-4.536, 4.664, 17.186], [-3.586, 2.385, 17.319], [-2.842, 0.049, 17.318], [-7.128, 4.663, 17.269], [-6.28, 2.306, 17.373], [-5.427, -0.051, 17.231], [-0.895, 5.814, 15.195], [0.0, 3.488, 15.195], [-7.161, 1.163, 15.195], [-3.58, 5.814, 15.195], [-2.685, 3.488, 15.195], [-1.79, 1.163, 15.195], [-6.266, 5.814, 15.195], [-5.37, 3.488, 15.195], [-4.475, 1.163, 15.195], [0.0, 0.0, 13.099], [-7.161, 4.651, 13.099], [-6.266, 2.326, 13.099], [-2.685, 0.0, 13.099], [-1.79, 4.651, 13.099], [-0.895, 2.326, 13.099], [-5.37, 0.0, 13.099], [-4.475, 4.651, 13.099], [-3.58, 2.326, 13.099], [-7.161, 1.163, 10.981], [-6.266, 5.814, 10.981], [-5.37, 3.488, 10.981], [-1.79, 1.163, 10.981], [-0.895, 5.814, 10.981], [0.0, 3.488, 10.981], [-4.475, 1.163, 10.981], [-3.58, 5.814, 10.981], [-2.685, 3.488, 10.981], [-6.266, 2.326, 8.869], [-5.37, 0.0, 8.869], [-4.475, 4.651, 8.869], [-0.895, 2.326, 8.869], [0.0, 0.0, 8.869], [-7.161, 4.651, 8.869], [-3.58, 2.326, 8.869], [-2.685, 0.0, 8.869], [-1.79, 4.651, 8.869], [-5.37, 3.488, 6.875], [-4.475, 1.163, 6.875], [-3.58, 5.814, 6.875], [-8.056, 3.488, 6.875], [-7.161, 1.163, 6.875], [-6.266, 5.814, 6.875], [-2.685, 3.488, 6.875], [-1.79, 1.163, 6.875], [-0.895, 5.814, 6.875]]}}], "notes_on_the_results": {"notes": ["the sheet is polar, so its ionisation energy and affinity are those of the side that faces the contact; on the free sheet's far side the vacuum level differs from that side's by +1.36 eV, in r²SCAN", "a bond in the sheet has changed by over 10%, so the barriers only say where the free sheet's edges would lie"]}, "run_times": ["starting structure from the learned potential PET-MAD, 2 runs (65 to 74 atoms): 85 to 97 s each on 16 vCPUs (AMD EPYC).", "r²SCAN+rVV10 relaxation in our DFT code, 3 runs (65 to 74 atoms): 540 to 3,332 s each on 16 vCPUs (AMD EPYC, Intel Xeon).", "r²SCAN+rVV10 single point in our DFT code (65 atoms): 363 s on 16 vCPUs (Intel Xeon).", "r²SCAN+rVV10 single points on the whole and its two parts in our DFT code, 2 runs (65 to 74 atoms): 174 to 222 s each on 16 vCPUs (AMD EPYC).", "r²SCAN+rVV10 single point in our DFT code (74 atoms): 220 s on 60 vCPUs (Intel Xeon)."]}